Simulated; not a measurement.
{"formula": "CaGeTe2", "space_group": "Pm", "property": "infrared spectrum", "method": {"name": "r²SCAN+rVV10, from the harmonic vibrations at Γ and the Born charges, with the response to a field in r²SCAN", "program": "dft", "known_error": "In our tests of r²SCAN on 200 measured infrared and Raman lines of 41 crystals, half of the frequencies were within 1.6% and nine in ten within 7%, soft ones worst, but no intensity was compared with a measurement."}, "notes": ["By symmetry, the optical modes are 6A′ + 3A″, seen in both Raman and infrared spectra.", "Only a few kinds of bond are examined in naming a mode's motion, so it may also stretch others.", "The lines are at their harmonic, transverse frequencies. Stability away from Γ wasn't calculated. Intensities are areas, averaged over directions and for a mole of the formula as it's written. A relative one has the largest as 100. Brackets give the direction of the field that is absorbed. Only the main shares of the kinetic energy are given.", "The values leave out spin–orbit coupling.", "The remaining notes are on the crystal's structure and ground state.", "Without spin–orbit coupling, a narrow gap in r²SCAN+rVV10 of a compound of Sb, Te, Hg or Tl can be too wide as well as too narrow."], "structure": {"cell": {"a": 4.486, "b": 4.326, "c": 6.294, "beta": 92.11}, "sites": [["Ca", "1a", 0, 0, 0], ["Ge", "1b", 0.4257, 0.5, 0.5452], ["Te", "1a", 0.0147, 0, 0.5034], ["Te", "1b", 0.4964, 0.5, 0.988]], "relaxed_in": "r²SCAN+rVV10", "starting_structure": "a calculated one from the Alexandria database"}, "values": {"infrared_active_lines": 9, "strongest_line_cm-1": 84, "its_intensity_km_per_mol": 464, "total_intensity_km_per_mol": 1159, "highest_polar_longitudinal_frequency_cm-1": 208, "lines": [{"frequency_cm-1": 49, "symmetry": "A′ (⊥ b)", "relative_intensity": 0, "raman_active": true, "kinetic_energy": "Te 74%"}, {"frequency_cm-1": 50, "symmetry": "A″ (∥ b)", "relative_intensity": 0, "raman_active": true, "kinetic_energy": "Te 71%, Ge 15%"}, {"frequency_cm-1": 74, "symmetry": "A′ (⊥ b)", "relative_intensity": 2, "raman_active": true, "kinetic_energy": "Te 73%, Ca 17%"}, {"frequency_cm-1": 84, "symmetry": "A″ (∥ b)", "relative_intensity": 100, "raman_active": true, "kinetic_energy": "Ge 65%, Te 35%", "motion": "stretches Ge–Te"}, {"frequency_cm-1": 135, "symmetry": "A′ (⊥ b)", "relative_intensity": 36, "raman_active": true, "kinetic_energy": "Ge 70%, Te 29%", "motion": "stretches Ge–Te"}, {"frequency_cm-1": 144, "symmetry": "A′ (⊥ b)", "relative_intensity": 15, "raman_active": true, "kinetic_energy": "Ge 67%, Te 32%", "motion": "stretches Ge–Te"}, {"frequency_cm-1": 185, "symmetry": "A′ (⊥ b)", "relative_intensity": 30, "raman_active": true, "kinetic_energy": "Ca 72%, Te 28%"}, {"frequency_cm-1": 187, "symmetry": "A″ (∥ b)", "relative_intensity": 32, "raman_active": true, "kinetic_energy": "Ca 75%, Te 25%"}, {"frequency_cm-1": 192, "symmetry": "A′ (⊥ b)", "relative_intensity": 35, "raman_active": true, "kinetic_energy": "Ca 74%, Te 26%"}]}, "ground_state": {"method": "r²SCAN+rVV10", "program": "dft", "energy_above_hull_meV_per_atom": 47, "magnetic_order": "none"}, "notes_on_the_results": {"notes": ["The Born charges, as means over directions and each element's atoms, are 2.07 for Ca, 3.22 for Ge and −2.64 for Te. A line's dipole needn't follow from the mean Born charges, since their principal values run from 1.90 to 4.80 for Ge and from −4.78 to −1.66 for Te."]}, "run_times": {"this_property": ["r²SCAN+rVV10 finite-difference Γ-point phonons with their ground state (4 atoms, 200 k-points): 23 s on 16 vCPUs (AMD EPYC).", "r²SCAN DFPT permittivity and Born charges with their ground state (4 atoms, 200 k-points, 1,144-point k-mesh for the density and further k-points of its own for the field's response): 8.7 min on 4 vCPUs (Intel Xeon Platinum 8375C).", "Together these used 41 vCPU-minutes."]}}